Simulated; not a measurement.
{"formula": "Y6NiS5", "space_group": "C2/m", "property": "band gap", "method": {"name": "HSE06, without phonons or spin–orbit coupling", "program": "dft", "known_error": "In our tests HSE06 closed several narrow gaps, of up to 0.3 eV, and an optical one of 0.75 eV. A zero can also be false where the real crystal has a lower symmetry."}, "notes": ["The calculation keeps the crystal's symmetry, so it could miss a gap that needs orbitals or charges to order, or atoms to pair."], "structure": {"cell": {"a": 6.821, "b": 11.805, "c": 6.805, "beta": 109.74}, "sites": [["Y", "4i", 0.241, 0, 0.756], ["Y", "8j", 0.2398, 0.1606, 0.2406], ["Ni", "2a", 0, 0, 0], ["S", "2d", 0, 0.5, 0.5], ["S", "4g", 0, 0.3342, 0], ["S", "4h", 0, 0.1739, 0.5]], "relaxed_in": "r²SCAN", "starting_structure": "a calculated one from the Alexandria database"}, "values": {"band_gap_eV": 0.0}, "ground_state": {"method": "r²SCAN", "program": "dft", "energy_above_hull_meV_per_atom": 0, "band_gap_eV": 0.0, "magnetic_order": "none"}, "run_times": {"this_property": ["HSE06 single point with band energies (12 atoms, 4×4×4 k-mesh, bands at 8 k-points): 29 s on 16 vCPUs (AMD EPYC).", "HSE06 single point (12 atoms, 4×4×4 k-mesh): 18 s on 16 vCPUs (AMD EPYC).", "Together these used 13 vCPU-minutes."]}}